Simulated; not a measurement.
{"formula": "Tl3Bi3PaS8", "space_group": "R-3m", "property": "electric field gradients and quadrupole couplings", "method": {"name": "r²SCAN+rVV10", "program": "dft", "known_error": "In our tests on 74 crystals, none a known magnet or with a U, 83 quadrupole couplings lay typically 10% from the measured ones, but small ones can be far off, and in four salts with nearly degenerate d orbitals Fe's Mössbauer splittings were mostly 1.6 to 3 times too large."}, "notes": ["The gradients are for atoms at rest. Vzz is the tensor's principal value of largest size. A coupling is the size of eQVzz/h, for the isotope's tabulated quadrupole moment Q (Stone, IAEA, INDC(NDS)-0833, 2021, and for Bi arXiv:2503.19488). A site's number counts its element's sites in the structure's order. The gradients are calculated with harder PAW data than usual, which can change the gradients at elements other than Bi by about a tenth.", "Spin–orbit coupling is left out, which can move the gradients at and beside Tl, Bi and Pa. In our tests it moved some heavy elements' by next to nothing, and Bi's in Bi₂Se₃ by over half.", "The gradients are those of the magnetic state, whose order, uneven filling of the orbitals or slight distortion can give a site a gradient or an asymmetry that the structure's symmetry forbids. Where it makes a site's atoms differ, the largest is given. An NQR line leaves out the hyperfine field of that order, which would split it.", "The remaining notes are on the crystal's structure and ground state.", "Few compounds of Pa have been made, so a missing competing phase is likelier than usual.", "A partly filled 5f shell has several states in r²SCAN, and a calculation can end in one that is up to 0.1 eV per atom above the lowest, with another gap and another ranking of the magnetic orders.", "r²SCAN puts the filled 5f levels of protactinium too high and the empty ones too low, so the real gap may be much wider than r²SCAN's.", "r²SCAN+rVV10 can choose the wrong magnetic order, or give one to a crystal that really has none."], "caution": "The crystal's structure or ground state is in some doubt; see the notes after the results.", "structure": {"cell": {"a": 8.142, "c": 22.281}, "sites": [["Tl", "9d", 0.5, 0, 0.5], ["Bi", "9e", 0.5, 0, 0], ["Pa", "3a", 0, 0, 0], ["S", "6c", 0, 0, 0.2625], ["S", "18h", 0.1619, 0.8381, 0.0682]], "relaxed_in": "r²SCAN+rVV10", "starting_structure": "a calculated one from the Alexandria database"}, "values": {"sites": {"Tl": {"Vzz_1e21_V_per_m2": -6.98, "asymmetry": 0.62}, "Bi": {"Vzz_1e21_V_per_m2": -8.04, "asymmetry": 0.73, "Vzz_axis": "towards a neighbouring S", "isotope": "209Bi", "quadrupole_coupling_size_MHz": 82.0, "highest_NQR_line_MHz": 13.1}, "Pa": {"Vzz_1e21_V_per_m2": null}, "S1": {"Vzz_1e21_V_per_m2": -0.24, "asymmetry": 0.06, "isotope": "33S", "quadrupole_coupling_size_MHz": 0.402, "highest_NQR_line_MHz": 0.201}, "S2": {"Vzz_1e21_V_per_m2": -7.59, "asymmetry": 0.02, "isotope": "33S", "quadrupole_coupling_size_MHz": 12.7, "highest_NQR_line_MHz": 6.37}}}, "ground_state": {"method": "r²SCAN+rVV10", "program": "dft", "energy_above_hull_meV_per_atom": 25, "magnetic_order": "antiferromagnetic"}, "notes_on_the_results": {"notes": ["In 10²¹ V/m², Vzz comes out as +10.4 (asymmetry 0.00) at Pa. That isn't given as a value, since the f shell may be partly filled, and this calculation can't be relied on for which of its orbitals are filled.", "By Löwdin's projections, Bi's p orbital along the axis of Vzz holds 0.73 electrons, and the two across it 0.70 each on average. These counts move charge from anions to cations, so they compare only between sites with like neighbours, and to about 0.03 electron. In our tests an imbalance of under 0.2 electron followed the gradient poorly.", "The remaining notes are on the crystal's structure and ground state.", "The ground state's moments on protactinium are the spins alone, without the orbital moments that spin–orbit coupling brings. The real moments on protactinium, and their order, may be quite different, or they may vanish."]}, "run_times": {"this_property": ["r²SCAN+rVV10 single point with electric field gradients, 2 runs (30 atoms, spin-polarised, 800 eV cutoff): 8.8 min (75 k-points) and 14 min (140 k-points) on 32 vCPUs (Intel Xeon).", "r²SCAN+rVV10 single point (30 atoms, 108 k-points, spin-polarised): 3.0 min on 16 vCPUs (Intel Xeon).", "Together these used 13 vCPU-hours."]}}